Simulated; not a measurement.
{"series": "A molecule breaks one of a surface atom's bonds (the proton's relay: none; the surface: Si₀.₅Ge₀.₅(100)-(2×1), with one F on each dimer atom; the site: 6; the bond: to *Si (a back bond); the atom's end groups: F₂; the atom's bonds to the solid: 2; the earlier steps: 1 × F₂)", "what_changes": "the etchant", "about": "These values are gathered from the members' own records, and the series may have further members that aren't given here. A pair of members is compared in the methods that have both. The methods disagree on it if two put it in opposite orders, each by more than any stated margin, and it's otherwise too close to tell if one is within that margin. Signs are counted likewise. A percentage is null where the mean size is within the margin. Agreement between methods doesn't show that they're right.", "quantities": [{"quantity": "the adsorption energy, in eV", "methods_and_checks": ["Plane-wave PAW DFT on slabs in VASP 6.6.1, with no zero-point terms. A learned potential proposed the structures, r²SCAN+rVV10 converged them, and any other method is a single point on those. Where 17 saddles from the same search were set against experiments, mostly for small molecules on silicon and metals, r²SCAN+rVV10's energy from the gas was off by 0.38 eV on average (70% of their mean size), and too low in 16. Against seven measured activation energies of eliminations from silanes, halodisilanes and germanes in the gas, r²SCAN+rVV10 with zero-point terms was off by 0.18 eV on average (8%), and missed our mark on the changes between like reactions (0.28 eV off, or about 100% of their mean size). On those molecules ωB97M-V (7%) and CCSD(T) (5%) met our marks. The highest step of one atom's removal didn't predict the measured activation energies of eight whole etches of Si and SiO₂, and missed our mark. Three of those, all by halogens or their atoms, had a stage for which no path to a stable product was found, and the other five were off by 0.8 eV on average (about 80%). These checks, and any counts of repeated searches, are from calculations in our DFT code, another code. The quickest 26 of 28 steps that were searched afresh in both codes had the same sort of outcome, though in one a search found only a part of the path. Their r²SCAN+rVV10 barriers and other energies differed by a mean 0.018 eV (under 2%), and by at most 0.05 eV but for two reaction energies (0.13 and 0.28 eV), whose searches probably found different products. The other 2 weren't compared. RPBE has no dispersion term, so can put a state that dispersion binds, as it does a large adsorbed molecule, far too high. The methods' agreement is therefore also counted without it."], "members": [{"member": "F₂", "note": "Its own record lists a doubt. A search for the etchant's first reaction there has a record of its own.", "r²SCAN+rVV10": -0.23, "HSE06-D3(BJ)": -0.01, "rev-vdW-DF2": -0.14, "RPBE": 0.21}, {"member": "HF", "note": "Its own record lists a doubt.", "r²SCAN+rVV10": -0.54, "HSE06-D3(BJ)": -0.4, "rev-vdW-DF2": -0.45, "RPBE": -0.02}], "agreement": {"margin": 0.03, "all methods but RPBE": {"on_each_member's_sign": {"agree": 1, "disagree": 0, "too_close_to_tell": 1}, "on_each_pair's_order": {"agree": 1, "disagree": 0}}, "all methods": {"on_each_member's_sign": {"agree": 0, "disagree": 1, "too_close_to_tell": 1}, "on_each_pair's_order": {"agree": 1, "disagree": 0}}, "HSE06-D3(BJ) against r²SCAN+rVV10": {"on_each_member's_sign": {"agree": 1, "disagree": 0, "too_close_to_tell": 1}, "on_each_pair's_order": {"agree": 1, "disagree": 0}, "mean_difference": 0.18, "mean_absolute_difference_as_percent_of_the_mean_size": 46.8, "mean_absolute_difference_in_changes_between_members_as_percent_of_their_mean_size": 25.8}, "rev-vdW-DF2 against r²SCAN+rVV10": {"on_each_member's_sign": {"agree": 2, "disagree": 0}, "on_each_pair's_order": {"agree": 1, "disagree": 0}, "mean_difference": 0.09, "mean_absolute_difference_as_percent_of_the_mean_size": 23.4, "mean_absolute_difference_in_changes_between_members_as_percent_of_their_mean_size": 0.0}, "RPBE against r²SCAN+rVV10": {"on_each_member's_sign": {"agree": 0, "disagree": 1, "too_close_to_tell": 1}, "on_each_pair's_order": {"agree": 1, "disagree": 0}, "mean_difference": 0.48, "mean_absolute_difference_as_percent_of_the_mean_size": 124.7, "mean_absolute_difference_in_changes_between_members_as_percent_of_their_mean_size": 25.8}}}, {"quantity": "the reaction energy, in eV", "methods_and_checks": ["Plane-wave PAW DFT on slabs in VASP 6.6.1, with no zero-point terms. A learned potential proposed the structures, r²SCAN+rVV10 converged them, and any other method is a single point on those. Where 17 saddles from the same search were set against experiments, mostly for small molecules on silicon and metals, r²SCAN+rVV10's energy from the gas was off by 0.38 eV on average (70% of their mean size), and too low in 16. Against seven measured activation energies of eliminations from silanes, halodisilanes and germanes in the gas, r²SCAN+rVV10 with zero-point terms was off by 0.18 eV on average (8%), and missed our mark on the changes between like reactions (0.28 eV off, or about 100% of their mean size). On those molecules ωB97M-V (7%) and CCSD(T) (5%) met our marks. The highest step of one atom's removal didn't predict the measured activation energies of eight whole etches of Si and SiO₂, and missed our mark. Three of those, all by halogens or their atoms, had a stage for which no path to a stable product was found, and the other five were off by 0.8 eV on average (about 80%). These checks, and any counts of repeated searches, are from calculations in our DFT code, another code. The quickest 26 of 28 steps that were searched afresh in both codes had the same sort of outcome, though in one a search found only a part of the path. Their r²SCAN+rVV10 barriers and other energies differed by a mean 0.018 eV (under 2%), and by at most 0.05 eV but for two reaction energies (0.13 and 0.28 eV), whose searches probably found different products. The other 2 weren't compared. RPBE has no dispersion term, so can put a state that dispersion binds, as it does a large adsorbed molecule, far too high. The methods' agreement is therefore also counted without it."], "members": [{"member": "F₂", "note": "Its own record lists a doubt. A search for the etchant's first reaction there has a record of its own. It's to the lowest product found. The first search's product gives -7.71 eV in r²SCAN+rVV10.", "r²SCAN+rVV10": -7.85, "HSE06-D3(BJ)": -7.51, "rev-vdW-DF2": -7.34, "RPBE": -6.72}, {"member": "HF", "note": "Its own record lists a doubt.", "r²SCAN+rVV10": -1.31, "HSE06-D3(BJ)": -1.05, "rev-vdW-DF2": -1.1, "RPBE": -0.77}], "agreement": {"margin": 0.03, "all methods but RPBE": {"on_each_member's_sign": {"agree": 2, "disagree": 0}, "on_each_pair's_order": {"agree": 1, "disagree": 0}}, "all methods": {"on_each_member's_sign": {"agree": 2, "disagree": 0}, "on_each_pair's_order": {"agree": 1, "disagree": 0}}, "HSE06-D3(BJ) against r²SCAN+rVV10": {"on_each_member's_sign": {"agree": 2, "disagree": 0}, "on_each_pair's_order": {"agree": 1, "disagree": 0}, "mean_difference": 0.3, "mean_absolute_difference_as_percent_of_the_mean_size": 6.6, "mean_absolute_difference_in_changes_between_members_as_percent_of_their_mean_size": 1.2}, "rev-vdW-DF2 against r²SCAN+rVV10": {"on_each_member's_sign": {"agree": 2, "disagree": 0}, "on_each_pair's_order": {"agree": 1, "disagree": 0}, "mean_difference": 0.36, "mean_absolute_difference_as_percent_of_the_mean_size": 7.9, "mean_absolute_difference_in_changes_between_members_as_percent_of_their_mean_size": 4.6}, "RPBE against r²SCAN+rVV10": {"on_each_member's_sign": {"agree": 2, "disagree": 0}, "on_each_pair's_order": {"agree": 1, "disagree": 0}, "mean_difference": 0.835, "mean_absolute_difference_as_percent_of_the_mean_size": 18.2, "mean_absolute_difference_in_changes_between_members_as_percent_of_their_mean_size": 9.0}}}]}